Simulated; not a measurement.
{"formula": "Ti3Mn8In", "space_group": "Cm", "property": "electric field gradients and quadrupole couplings", "method": {"name": "r²SCAN", "program": "dft", "known_error": "In our tests on 74 crystals, none a known magnet or with a U, 83 quadrupole couplings lay typically 10% from the measured ones, but small ones can be far off, and in four salts with nearly degenerate d orbitals Fe's Mössbauer splittings were mostly 1.6 to 3 times too large."}, "notes": ["The gradients are for atoms at rest. Vzz is the tensor's principal value of largest size. A coupling is the size of eQVzz/h, for the isotope's tabulated quadrupole moment Q (Stone, IAEA, INDC(NDS)-0833, 2021). A site's number counts its element's sites in the structure's order.", "Spin–orbit coupling is left out, which can move the gradients at and beside In. In our tests it moved some heavy elements' by next to nothing, and Bi's in Bi₂Se₃ by over half.", "The gradients are those of the magnetic state, whose order, uneven filling of the orbitals or slight distortion can give a site a gradient or an asymmetry that the structure's symmetry forbids. Where it makes a site's atoms differ, the largest is given. An NQR line leaves out the hyperfine field of that order, which would split it.", "The remaining notes are on the crystal's structure and ground state.", "r²SCAN can give a metal moments that are too large, or that the real one lacks, and can choose the wrong order.", "r²SCAN's large moments on Mn made several metals' volumes over 5% too large in our tests."], "caution": "Some of these results are doubtful; see the notes after them.", "values": {"sites": {"Ti1": {"Vzz_1e21_V_per_m2": -0.96, "asymmetry": 0.5, "isotope": "49Ti", "quadrupole_coupling_size_MHz": 5.72, "highest_NQR_line_MHz": 1.19}, "Ti2": {"Vzz_1e21_V_per_m2": -2.54, "asymmetry": 0.59, "isotope": "49Ti", "quadrupole_coupling_size_MHz": 15.2, "highest_NQR_line_MHz": 3.13}, "Ti3": {"Vzz_1e21_V_per_m2": -1.56, "asymmetry": 0.51, "isotope": "49Ti", "quadrupole_coupling_size_MHz": 9.33, "highest_NQR_line_MHz": 1.94}, "Mn1": {"Vzz_1e21_V_per_m2": 3.3, "asymmetry": 0.45, "isotope": "55Mn", "quadrupole_coupling_size_MHz": 26.3, "highest_NQR_line_MHz": 7.62}, "Mn2": {"Vzz_1e21_V_per_m2": -3.57, "asymmetry": 0.16, "isotope": "55Mn", "quadrupole_coupling_size_MHz": 28.5, "highest_NQR_line_MHz": 8.51}, "Mn3": {"Vzz_1e21_V_per_m2": -4.93, "asymmetry": 0.07, "isotope": "55Mn", "quadrupole_coupling_size_MHz": 39.4, "highest_NQR_line_MHz": 11.8}, "Mn4": {"Vzz_1e21_V_per_m2": -3.48, "asymmetry": 0.6, "isotope": "55Mn", "quadrupole_coupling_size_MHz": 27.8, "highest_NQR_line_MHz": 7.84}, "Mn5": {"Vzz_1e21_V_per_m2": -3.07, "asymmetry": 0.98, "isotope": "55Mn", "quadrupole_coupling_size_MHz": 24.5, "highest_NQR_line_MHz": 6.5}, "Mn6": {"Vzz_1e21_V_per_m2": 3.17, "asymmetry": 0.3, "isotope": "55Mn", "quadrupole_coupling_size_MHz": 25.3, "highest_NQR_line_MHz": 7.45}, "In": {"Vzz_1e21_V_per_m2": 4.08, "asymmetry": 0.8, "Vzz_axis": "along b", "isotope": "115In", "quadrupole_coupling_size_MHz": 76.2, "highest_NQR_line_MHz": 12.0}}}, "structure": {"cell": {"a": 8.652, "b": 5.134, "c": 8.02, "beta": 90.49}, "sites": [["Ti", "2a", 0, 0, 0], ["Ti", "2a", 0.0032, 0, 0.6542], ["Ti", "2a", 0.3122, 0, 0.1437], ["Mn", "2a", 0.4848, 0, 0.8311], ["Mn", "2a", 0.655, 0, 0.0742], ["Mn", "2a", 0.6629, 0, 0.578], ["Mn", "2a", 0.8368, 0, 0.3166], ["Mn", "4b", 0.0755, 0.2449, 0.32], ["Mn", "4b", 0.2454, 0.2469, 0.8355], ["In", "2a", 0.3264, 0, 0.5141]], "relaxed_in": "r²SCAN", "starting_structure": "a guess, made by putting other elements into a structure that a learned potential had relaxed, and scaling its cell"}, "ground_state": {"method": "r²SCAN", "program": "dft", "energy_above_hull_meV_per_atom": 6, "magnetic_order": "antiferromagnetic"}, "notes_on_the_results": {"notes": ["By Löwdin's projections, In's p orbital along the axis of Vzz holds 1.00 electrons, and the two across it 1.03 each on average. These counts move charge from anions to cations, so they compare only between sites with like neighbours, and to about 0.03 electron. In our tests an imbalance of under 0.2 electron followed the gradient poorly.", "At Ti1, Ti2, Ti3, Mn1, Mn2, Mn3, Mn4, Mn5 and Mn6, a coarser mesh of k-points may change the gradient by up to a quarter, or by 0.04 × 10²¹ V/m² where it is small.", "Where the asymmetry is near 1, Vzz's sign and axis say little.", "The remaining notes are on the crystal's structure and ground state.", "The crystal's relaxation began in space group P3m1 with 12 atoms in the primitive cell, and didn't keep that symmetry."]}, "run_times": {"this_property": ["r²SCAN single point with electric field gradients, 2 runs (24 atoms, spin-polarised): 3.8 min (240 k-points) and 15 min (512 k-points) on 16 vCPUs.", "r²SCAN single point (24 atoms, 240 k-points, spin-polarised): 3.2 min on 16 vCPUs (AMD EPYC).", "Together these used 5.8 vCPU-hours."]}}